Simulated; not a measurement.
{"material": "amorphous SiO₂/largely crystalline HfO₂ with an oxide layer of V", "family": "dipole layers between amorphous silica and largely crystalline hafnia", "design": {"dopant": "V", "codopant": null, "share": 50}, "added_cations_1e14_per_cm2": {"V": 7.26}, "method": "Learned potentials made this structure. NEP89 quenched the two films, and PET-MAD relaxed them, and then, with every mass set to 25 u, melted the middle of the stack at 5000 K, held it at 3200 K for 4.5 ps, cooled it to 1400 K in 9 ps and then to 100 K, and relaxed it. r²SCAN at 500 eV (PAW, Γ point, dipole correction) then relaxed it for up to 12 steps, towards 0.12 eV/Å. Atoms tagged 0 stayed where the potentials put them, and those tagged 2 moved as one body. The undoped stacks' and crystalline oxides' values were calculated beforehand in the DFT code, with the same PAW files. A threshold shift is the vacuum step of a blank, which is the same stack with a layer of HfO₂, less this stack's.", "check_against_measurements": "This method missed its check: for six elements, differences between mean shifts were 0.32 V off, where 0.25 was allowed and predicting no change gives 0.44. That supports a large change's direction, and not its size. The other quantities are unchecked. No measured shift was compared for V.", "limits": "There is no silicon channel, gate metal or fixed charge, and the layer was put at the interface by hand. The potentials have no explicit long-range electrostatics. PET-MAD's energies favour large dipoles more than r²SCAN's do, so it probably exaggerates differences between layers. The slab's free faces can set its gap. The melt's height is fixed by an assumed volume for each oxide, which the added thickness mostly repeats.", "note": "This is one small glass. Its step scatters from glass to glass by 0.6 to 1.2 V, depending on the layer, so only the mean of many is a prediction. A state's shares are as the DFT code divides it among the atoms, and another division would give other shares.", "zero_of_the_shifts": "The blank only adds HfO₂ to HfO₂, which should shift nothing, yet its vacuum step lies 0.26 ± 0.05 V from that of the stack with no layer, for an unknown cause. So the zero of these shifts is unsure by about that much, and those from the blank were mostly more negative than the measured ones.", "threshold_shift_of_all_cells_V": {"mean": -0.254, "standard_error": 0.067, "cells": 125, "mean_from_the_stack_with_no_layer": 0.003}, "r2SCAN": {"vacuum_step_hafnia_less_silica_eV": -1.645, "slab_gap_eV": 1.791, "highest_filled_state_shares": {"O": 0.94, "Si": 0.0, "Hf": 0.04, "V": 0.01}, "lowest_empty_state_shares": {"O": 0.25, "Si": 0.0, "Hf": 0.03, "V": 0.72}, "threshold_shift_V": -0.354, "largest_force_left_eV_per_angstrom": 0.241, "dopants": {"V": {"effective_coordination_number": 4.24, "oxygen_bond_angstrom": 1.75, "share_of_its_oxygens_on_Si": 0.12, "share_of_its_oxygens_on_Hf": 0.72}}, "Si_O_Si_bridges": 46, "oxygens_on_one_Si": 4, "O_O_bonds": 0}, "HSE06_on_that_structure": {"vacuum_step_hafnia_less_silica_eV": -1.735, "slab_gap_eV": 2.92}, "structure_from_the_learned_potentials": {"cell_angstrom": [10.5, 10.5, 30.0], "elements": "O O O O Si O O Si O O O Si O O Si O O Si O O O O O O O O O O Si O Si O Si O O Si O Si O O O O Si O Si O O Si O O Si Si Si O O Si O O O O O Si Si O Si Si O Si Si Si O O O O O O O O O O O Hf Hf O Hf Hf O O O O O O O O O O O O O Hf O Hf O Hf O O O Hf O O O O Hf O O O O O Hf O Hf O Hf Hf Hf Hf Hf Hf Hf Hf O O O Hf Hf O O Hf O O O Hf O Hf O O O O V O V O O O O O O O V O V O V O V O V O O V O O", "tags": "1011110101001111001100110100100110001000100101010101011100000001010010011121111122212121112221212222221212111222111122121121111121221222222211121111111111111111111111111111", "positions_angstrom": [[0.95, 2.005, 9.804], [8.316, 8.392, 5.424], [8.656, 6.974, 18.048], [1.901, 0.422, 12.143], [2.718, 1.188, 13.325], [9.337, 3.579, 9.736], [6.318, 6.711, 5.246], [5.119, 2.403, 11.632], [1.421, 1.264, 5.499], [6.793, 0.231, 10.052], [6.534, 1.057, 5.924], [5.37, 5.598, 5.937], [4.549, 9.4, 10.331], [4.421, 5.072, 9.476], [8.962, 8.857, 12.63], [0.02, 6.045, 16.304], [9.181, 1.003, 5.566], [1.27, 0.757, 8.796], [1.413, 4.992, 13.483], [5.2, 4.046, 11.616], [0.269, 9.429, 5.7], [5.67, 9.144, 5.732], [8.359, 7.441, 12.133], [3.312, 7.432, 9.122], [2.613, 5.385, 7.54], [6.735, 6.052, 10.568], [7.86, 4.992, 8.102], [8.038, 2.604, 7.282], [5.23, 5.474, 10.821], [3.978, 0.631, 5.7], [2.709, 4.539, 6.156], [9.269, 6.175, 10.016], [3.706, 8.023, 10.598], [3.137, 3.019, 6.453], [5.168, 0.045, 7.998], [8.206, 8.943, 8.324], [1.246, 9.96, 9.761], [0.126, 0.5, 6.083], [1.202, 4.577, 5.564], [2.591, 0.856, 7.87], [4.058, 1.901, 12.75], [9.595, 8.329, 7.746], [6.825, 8.054, 6.007], [4.466, 6.813, 11.403], [2.78, 1.459, 6.368], [4.67, 1.625, 10.232], [8.992, 4.563, 5.762], [8.037, 7.02, 10.62], [10.44, 6.802, 5.772], [6.634, 1.895, 11.999], [10.389, 5.257, 6.245], [1.338, 9.622, 11.362], [3.793, 6.082, 8.381], [10.417, 9.168, 11.984], [9.071, 1.303, 10.873], [7.612, 0.774, 11.338], [3.939, 5.173, 5.268], [8.042, 10.459, 7.759], [7.034, 8.044, 7.636], [0.086, 0.824, 7.695], [4.993, 6.322, 7.338], [9.786, 8.22, 6.13], [7.77, 4.099, 6.752], [8.061, 8.481, 9.865], [9.235, 4.966, 8.971], [5.235, 0.2, 9.616], [6.305, 4.276, 6.094], [5.329, 0.082, 6.375], [10.125, 2.501, 10.608], [7.97, 1.132, 6.647], [10.423, 5.112, 7.879], [2.397, 8.404, 11.462], [4.758, 7.202, 20.869], [4.909, 3.46, 21.106], [5.809, 7.084, 24.7], [9.893, 7.152, 20.956], [2.325, 1.841, 19.19], [10.044, 3.5, 21.105], [4.798, 0.102, 21.108], [1.77, 2.335, 13.968], [8.571, 1.833, 22.938], [1.851, 8.83, 24.327], [4.438, 0.081, 23.227], [2.056, 0.145, 20.964], [9.685, 3.583, 23.227], [5.673, 5.303, 20.66], [5.85, 5.327, 22.744], [1.425, 4.281, 18.504], [9.013, 8.62, 14.227], [7.217, 6.88, 21.099], [8.251, 7.079, 24.753], [2.999, 0.08, 24.751], [3.322, 5.331, 22.939], [2.009, 7.02, 21.057], [0.558, 7.082, 24.699], [2.029, 3.668, 20.852], [5.809, 3.58, 24.702], [0.601, 8.829, 22.742], [2.999, 3.58, 24.754], [1.851, 5.33, 24.326], [8.25, 0.08, 24.751], [7.103, 8.829, 24.328], [9.61, 1.986, 19.28], [1.851, 1.828, 24.327], [2.636, 8.919, 19.285], [0.599, 5.331, 22.74], [1.412, 6.705, 18.689], [1.094, 8.842, 20.691], [0.0, 9.122, 19.003], [3.322, 1.832, 22.938], [8.573, 8.83, 22.938], [8.571, 5.331, 22.937], [5.88, 10.289, 17.201], [7.36, 0.261, 20.724], [6.052, 4.384, 16.751], [8.947, 4.027, 17.529], [8.25, 3.582, 24.754], [5.849, 1.822, 22.745], [3.477, 7.116, 19.112], [0.599, 1.822, 22.743], [6.171, 1.898, 20.569], [3.789, 5.155, 19.644], [7.102, 1.829, 24.329], [6.251, 8.949, 20.69], [0.24, 7.736, 17.428], [0.887, 5.417, 20.537], [0.819, 1.854, 20.678], [6.631, 6.338, 17.21], [4.436, 3.582, 23.231], [3.543, 0.178, 19.46], [2.999, 7.08, 24.752], [5.85, 8.828, 22.744], [10.042, 0.101, 21.092], [9.688, 0.081, 23.225], [7.102, 5.33, 24.329], [3.322, 8.83, 22.937], [0.559, 3.582, 24.696], [4.437, 7.082, 23.228], [5.809, 0.082, 24.7], [0.558, 0.081, 24.699], [3.928, 3.367, 17.77], [8.926, 10.429, 19.302], [6.892, 5.639, 19.086], [9.688, 7.081, 23.225], [7.334, 0.037, 15.409], [7.925, 10.072, 12.366], [1.669, 8.612, 16.347], [3.731, 10.364, 17.252], [8.434, 6.856, 19.836], [5.668, 1.731, 16.348], [5.648, 2.931, 17.496], [5.29, 9.194, 18.953], [5.124, 1.391, 18.884], [6.708, 8.355, 16.482], [7.006, 2.861, 18.757], [7.932, 5.787, 15.659], [1.274, 0.758, 16.569], [7.544, 3.605, 20.848], [2.789, 3.634, 19.083], [8.012, 8.626, 19.705], [0.636, 3.632, 13.598], [9.369, 9.284, 16.772], [8.717, 3.568, 19.534], [4.732, 6.798, 17.621], [9.302, 4.884, 16.112], [9.442, 5.197, 19.65], [8.131, 9.14, 15.654], [7.501, 0.314, 18.038], [3.018, 0.099, 14.492], [2.37, 10.207, 16.131], [0.016, 3.183, 12.011], [9.845, 3.788, 14.814]]}, "structure_after_r2SCAN": {"cell_angstrom": [10.5, 10.5, 30.0], "elements": "O O O O Si O O Si O O O Si O O Si O O Si O O O O O O O O O O Si O Si O Si O O Si O Si O O O O Si O Si O O Si O O Si Si Si O O Si O O O O O Si Si O Si Si O Si Si Si O O O O O O O O O O O Hf Hf O Hf Hf O O O O O O O O O O O O O Hf O Hf O Hf O O O Hf O O O O Hf O O O O O Hf O Hf O Hf Hf Hf Hf Hf Hf Hf Hf O O O Hf Hf O O Hf O O O Hf O Hf O O O O V O V O O O O O O O V O V O V O V O V O O V O O", "tags": "1011110101001111001100110100100110001000100101010101011100000001010010011121111122212121112221212222221212111222111122121121111121221222222211121111111111111111111111111111", "positions_angstrom": [[0.959, 2.015, 9.806], [8.316, 8.392, 5.424], [9.691, 7.521, 18.326], [2.127, 0.314, 12.263], [2.938, 1.195, 13.365], [9.361, 3.618, 9.801], [6.318, 6.711, 5.246], [5.22, 2.462, 11.574], [1.421, 1.264, 5.499], [6.805, 0.194, 10.068], [6.534, 1.057, 5.924], [5.37, 5.598, 5.937], [4.517, 9.447, 10.332], [4.452, 5.1, 9.481], [9.056, 8.911, 12.608], [1.089, 6.437, 16.514], [9.181, 1.003, 5.566], [1.27, 0.757, 8.796], [1.94, 4.791, 13.023], [5.319, 4.093, 11.582], [0.269, 9.429, 5.7], [5.67, 9.144, 5.732], [8.465, 7.48, 12.136], [3.334, 7.444, 9.109], [2.613, 5.385, 7.54], [6.795, 6.1, 10.571], [7.86, 4.992, 8.102], [8.038, 2.604, 7.282], [5.292, 5.52, 10.801], [3.978, 0.631, 5.7], [2.709, 4.539, 6.156], [9.304, 6.2, 9.991], [3.731, 8.034, 10.58], [3.137, 3.019, 6.453], [5.168, 0.045, 7.998], [8.206, 8.943, 8.324], [1.343, 9.996, 9.796], [0.126, 0.5, 6.083], [1.202, 4.577, 5.564], [2.591, 0.856, 7.87], [4.153, 2.013, 12.693], [9.595, 8.329, 7.746], [6.825, 8.054, 6.007], [4.534, 6.857, 11.382], [2.78, 1.459, 6.368], [4.748, 1.676, 10.191], [8.992, 4.563, 5.762], [8.101, 7.054, 10.629], [10.44, 6.802, 5.772], [6.716, 1.925, 11.96], [10.389, 5.257, 6.245], [1.448, 9.63, 11.388], [3.793, 6.082, 8.381], [10.481, 9.268, 11.942], [9.102, 1.285, 10.811], [7.657, 0.769, 11.317], [3.939, 5.173, 5.268], [8.042, 10.459, 7.759], [7.034, 8.044, 7.636], [0.086, 0.824, 7.695], [4.993, 6.322, 7.338], [9.786, 8.22, 6.13], [7.77, 4.099, 6.752], [8.093, 8.505, 9.87], [9.235, 4.966, 8.971], [5.252, 0.217, 9.611], [6.305, 4.276, 6.094], [5.329, 0.082, 6.375], [10.149, 2.507, 10.637], [7.97, 1.132, 6.647], [10.423, 5.112, 7.879], [2.413, 8.338, 11.458], [5.83, 7.764, 21.115], [6.029, 4.0, 21.315], [6.947, 7.627, 24.933], [11.004, 7.687, 21.197], [3.453, 2.362, 19.426], [11.214, 4.053, 21.313], [5.898, 0.649, 21.328], [1.879, 2.26, 13.988], [9.71, 2.375, 23.17], [2.99, 9.372, 24.559], [5.576, 0.624, 23.46], [3.173, 0.653, 21.183], [10.824, 4.125, 23.46], [6.734, 5.874, 20.902], [6.988, 5.87, 22.977], [2.523, 4.785, 18.79], [9.255, 8.694, 14.193], [8.284, 7.406, 21.347], [9.389, 7.621, 24.985], [4.137, 0.623, 24.984], [4.461, 5.874, 23.172], [3.111, 7.578, 21.284], [1.696, 7.625, 24.931], [3.18, 4.173, 21.125], [6.947, 4.123, 24.935], [1.739, 9.371, 22.974], [4.138, 4.123, 24.987], [2.989, 5.873, 24.559], [9.388, 0.622, 24.983], [8.242, 9.372, 24.56], [10.733, 2.506, 19.53], [2.99, 2.371, 24.559], [3.674, 9.464, 19.46], [1.738, 5.874, 22.973], [2.432, 7.201, 18.969], [2.145, 9.377, 20.878], [1.03, 9.646, 19.14], [4.46, 2.374, 23.171], [9.712, 9.372, 23.17], [9.709, 5.874, 23.169], [6.984, 10.814, 17.42], [8.455, 0.813, 20.935], [7.149, 4.889, 16.978], [10.018, 4.517, 17.79], [9.388, 4.124, 24.987], [6.988, 2.365, 22.977], [4.499, 7.655, 19.384], [1.737, 2.364, 22.975], [7.266, 2.43, 20.792], [4.836, 5.708, 19.939], [8.24, 2.371, 24.561], [7.335, 9.483, 20.921], [1.272, 8.172, 17.615], [1.979, 5.95, 20.774], [1.969, 2.373, 20.915], [7.646, 6.82, 17.495], [5.575, 4.124, 23.463], [4.647, 0.683, 19.661], [4.138, 7.623, 24.985], [6.988, 9.371, 22.977], [11.179, 0.61, 21.322], [10.826, 0.624, 23.458], [8.24, 5.873, 24.561], [4.46, 9.373, 23.17], [1.697, 4.125, 24.929], [5.576, 7.625, 23.46], [6.948, 0.624, 24.933], [1.696, 0.623, 24.931], [5.082, 3.888, 18.097], [10.014, 10.966, 19.564], [7.989, 6.136, 19.357], [10.826, 7.624, 23.458], [8.345, 0.434, 15.554], [7.975, 10.094, 12.381], [2.838, 8.95, 16.671], [4.82, 10.865, 17.353], [9.514, 7.371, 20.089], [6.807, 2.242, 16.563], [6.766, 3.429, 17.728], [6.364, 9.717, 19.188], [6.281, 1.838, 19.064], [7.678, 8.827, 16.757], [8.101, 3.364, 18.99], [8.991, 6.349, 15.959], [2.244, 1.045, 16.934], [8.708, 4.058, 21.079], [3.903, 4.168, 19.384], [9.128, 9.157, 20.026], [0.949, 3.667, 13.511], [10.499, 9.43, 16.516], [9.838, 4.075, 19.746], [5.778, 7.268, 17.93], [10.306, 5.349, 16.324], [10.52, 5.738, 19.92], [9.008, 9.453, 15.732], [8.711, 0.701, 18.159], [3.528, 0.309, 14.591], [3.363, 10.582, 16.366], [0.025, 3.097, 12.1], [10.564, 4.254, 14.942]]}, "run_times": ["melt and quench of 2 cells with the learned potential PET-MAD, 64 runs (172 atoms): 2,081 to 5,936 s each on 4 vCPUs (AMD EPYC, Intel Xeon).", "r²SCAN relaxation, 128 runs (172 atoms): 104 to 733 s each on 16 vCPUs (AMD EPYC, Intel Xeon).", "HSE06 single point, 4 runs (172 atoms): 557 to 805 s each on 16 vCPUs (AMD EPYC)."]}